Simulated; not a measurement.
{"formula": "Cu2CoCl5", "space_group": "Cm", "property": "electric field gradients and quadrupole couplings", "method": {"name": "r²SCAN+U+rVV10 (U = 2.3 eV on Co)", "program": "dft", "known_error": "In our tests on 74 crystals, none a known magnet or with a U, 83 quadrupole couplings lay typically 10% from the measured ones, but small ones can be far off, and in four salts with nearly degenerate d orbitals Fe's Mössbauer splittings were mostly 1.6 to 3 times too large."}, "notes": ["The gradients are for atoms at rest. Vzz is the tensor's principal value of largest size. A coupling is the size of eQVzz/h, for the isotope's tabulated quadrupole moment Q (Stone, IAEA, INDC(NDS)-0833, 2021). A site's number counts its element's sites in the structure's order.", "The gradients are those of the magnetic state, whose order, uneven filling of the orbitals or slight distortion can give a site a gradient or an asymmetry that the structure's symmetry forbids. Where it makes a site's atoms differ, the largest is given. An NQR line leaves out the hyperfine field of that order, which would split it.", "The remaining notes are on the crystal's structure and ground state.", "r²SCAN binds monovalent Cu in halides too weakly against divalent Cu and the metal, by 0.3 to 0.5 eV for each Cu atom in our tests against measurement. So it makes the real CuCl, CuBr and CuI unstable, and halides with less Cu too stable.", "r²SCAN+U+rVV10 can choose the wrong magnetic order, or give one to a crystal that really has none."], "caution": "Some of these results are doubtful; see the notes after them.", "values": {"sites": {"Cu": {"Vzz_1e21_V_per_m2": -7.38, "asymmetry": 0.52, "Vzz_axis": "at 78° to its shortest bond (to Cl)", "isotope": "63Cu", "quadrupole_coupling_size_MHz": 39.2, "highest_NQR_line_MHz": 20.5}, "Co": {"Vzz_1e21_V_per_m2": -7.3, "asymmetry": 0.53, "isotope": "59Co", "quadrupole_coupling_size_MHz": 74.2, "highest_NQR_line_MHz": 15.4}, "Cl1": {"Vzz_1e21_V_per_m2": 7.14, "asymmetry": 0.98, "isotope": "35Cl", "quadrupole_coupling_size_MHz": 14.1, "highest_NQR_line_MHz": 8.11}, "Cl2": {"Vzz_1e21_V_per_m2": 12.8, "asymmetry": 0.43, "isotope": "35Cl", "quadrupole_coupling_size_MHz": 25.3, "highest_NQR_line_MHz": 13.1}, "Cl3": {"Vzz_1e21_V_per_m2": 3.15, "asymmetry": 0.52, "isotope": "35Cl", "quadrupole_coupling_size_MHz": 6.22, "highest_NQR_line_MHz": 3.24}, "Cl4": {"Vzz_1e21_V_per_m2": -11.2, "asymmetry": 0.85, "isotope": "35Cl", "quadrupole_coupling_size_MHz": 22.2, "highest_NQR_line_MHz": 12.4}}}, "structure": {"cell": {"a": 9.731, "b": 7.701, "c": 5.673, "beta": 125.51}, "sites": [["Cu", "4b", 0, 0.227, 0], ["Co", "2a", 0.1977, 0, 0.5832], ["Cl", "2a", 0.1832, 0, 0.9763], ["Cl", "2a", 0.5164, 0, 0.8671], ["Cl", "2a", 0.9172, 0, 0.1637], ["Cl", "4b", 0.2321, 0.2879, 0.5136]], "relaxed_in": "r²SCAN+U+rVV10 (U = 2.3 eV on Co)", "starting_structure": "a calculated one from the Alexandria database"}, "ground_state": {"method": "r²SCAN+U+rVV10", "program": "dft", "energy_above_hull_meV_per_atom": 97, "magnetic_order": "antiferromagnetic", "kind_of_order_is_decided_in_this_method": false}, "notes_on_the_results": {"notes": ["By Löwdin's projections, Cu's d orbitals hold 9.63 electrons, and dxy + dx²−y² − (dxz + dyz)/2 − dz² is −0.30, with z along the axis of Vzz. These counts move charge from anions to cations, so they compare only between sites with like neighbours, and to about 0.03 electron. A positive imbalance makes Vzz more positive, but uneven p orbitals, which aren't counted, often outweigh it.", "At Co, Cl1, Cl2, Cl3 and Cl4, a coarser mesh of k-points may change the gradient by up to a quarter, or by 0.04 × 10²¹ V/m² where it is small.", "Where the asymmetry is near 1, Vzz's sign and axis say little.", "The remaining notes are on the crystal's structure and ground state.", "The crystal's relaxation moved far from the starting structure.", "The crystal's strongest bonds, judged by their lengths, formed layers before its relaxation, and now form a three-dimensional network.", "The magnetic order is undecided, since the lowest states are too close to rank with confidence.", "The electrons with a U may settle in several states, and this is the lowest that a search found in this cell.", "The crystal comes out as a metal with its U, which suits insulators: a U favours moments, and an order of charges or orbitals that would open a gap can be missed."]}, "run_times": {"this_property": ["r²SCAN+U+rVV10 single point with electric field gradients, 2 runs (16 atoms, spin-polarised): 74 s (300 k-points) and 4.5 min (588 k-points) on 16 vCPUs.", "r²SCAN+U+rVV10 single point (16 atoms, 300 k-points, spin-polarised): 4.7 min on 16 vCPUs (Intel Xeon).", "Together these used 2.8 vCPU-hours."]}}